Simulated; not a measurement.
{"formula": "Y2MnGaC", "space_group": "P4/mmm", "property": "plasma frequency and Fermi velocity", "method": {"name": "r²SCAN", "program": "The DFT code and BoltzTraP2 26.3.1", "known_error": "In our tests on 28 metals, its plasma frequencies missed the measured ones by 13% in the median and were mostly too high, most of all in the magnets Fe and FeSn, at 1.7 and 2.6 times the measured."}, "notes": ["BoltzTraP2 interpolated the bands from 276 irreducible k-points. The sums over the Fermi surface are at 300 K, without spin–orbit coupling. The plasma frequency is Drude's, unscreened. All electrons are taken to have one mean free path λ, which isn't calculated. Correlations that make electrons heavier are left out.", "These are the figures of the magnetic order that is given, and can change much with that order.", "The remaining notes are on the crystal's structure and ground state.", "r²SCAN can give a metal moments that are too large, or that the real one lacks, and can choose the wrong order."], "values": {"plasma_frequency_eV": 3.39, "rms_fermi_velocity_1e5_m_per_s": 4.58, "resistivity_times_mean_free_path_1e-16_ohm_m2": 21.0, "lowest_plasma_frequency_eV": 2.89, "highest_plasma_frequency_eV": 3.61, "resistivity_times_mean_free_path_along_best_axis_1e-16_ohm_m2": 19.2, "resistivity_times_mean_free_path_along_worst_axis_1e-16_ohm_m2": 25.7}, "structure": {"cell": {"a": 4.925, "c": 3.946}, "sites": [["Y", "2e", 0, 0.5, 0.5], ["Mn", "1a", 0, 0, 0], ["Ga", "1c", 0.5, 0.5, 0], ["C", "1b", 0, 0, 0.5]], "relaxed_in": "r²SCAN", "starting_structure": "a calculated one from the Alexandria database"}, "ground_state": {"method": "r²SCAN", "program": "dft", "energy_above_hull_meV_per_atom": 0, "magnetic_order": "antiferromagnetic"}, "notes_on_the_results": {"notes": ["The plasma frequency is 3.61 eV in the ab plane and 2.89 along c, with a root mean square of 3.39. On their own k-mesh, these sums have 0.40 states per eV and atom at the Fermi level.", "The resistivity times λ is 19.2 × 10⁻¹⁶ Ω m² in the ab plane and 25.7 along c, with a harmonic mean of 21.0."]}, "run_times": {"this_property": ["r²SCAN single point with band energies, 5 runs (10 atoms, 490 k-points, spin-polarised): from 13 s (bands at 50 k-points) to 25 s (bands at 320 k-points) on 16 vCPUs (AMD EPYC), summing to 97 s.", "BoltzTraP2, band interpolation and Boltzmann transport, 3 runs (10 atoms, 8 bands): from 4 s (50 irreducible k-points) to 5 s (276 irreducible k-points) on 4 vCPUs (AMD EPYC), summing to 13 s.", "Together these used 27 vCPU-minutes."]}}